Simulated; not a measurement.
{"formula": "Cu15Nb2V3Se20", "space_group": "P-42m", "property": "band gap", "method": {"name": "HSE06, without phonons or spin–orbit coupling, but for the values that name the coupling", "program": "dft", "known_error": "In our tests on nine compounds of Cu with an early transition metal, HSE06 was usually too wide, by 0.3 eV on average, and in two such oxides of Ag it was within 0.25."}, "notes": ["Whether the gap is direct is left open, since the calculated cell is nearly 5 copies of a smaller one, whose bands it folds together."], "values": {"band_gap_eV": 1.77, "gap_type": null, "least_direct_gap_eV": null, "band_gap_with_spin_orbit_eV": 1.76}, "structure": {"cell": {"a": 5.615, "c": 28.05}, "sites": [["Cu", "1a", 0, 0, 0], ["Cu", "2f", 0.5, 0, 0.5], ["Cu", "2g", 0, 0, 0.2023], ["Cu", "2g", 0, 0, 0.4008], ["Cu", "4m", 0, 0.5, 0.1012], ["Cu", "4m", 0, 0.5, 0.3016], ["Nb", "2g", 0, 0, 0.1013], ["V", "1c", 0, 0, 0.5], ["V", "2g", 0, 0, 0.3016], ["Se", "4n", 0.2416, 0.2416, 0.2535], ["Se", "4n", 0.2419, 0.2419, 0.4519], ["Se", "4n", 0.2419, 0.2419, 0.6503], ["Se", "4n", 0.2508, 0.2508, 0.0505], ["Se", "4n", 0.2513, 0.2513, 0.8482]], "relaxed_in": "r²SCAN", "starting_structure": "a guess, made by putting other elements into another crystal's structure, and relaxing or resizing it with learned potentials"}, "ground_state": {"method": "r²SCAN", "program": "dft", "energy_above_hull_meV_per_atom": 0, "band_gap_eV": 1.02, "magnetic_order": "none"}, "notes_on_the_results": {"notes": ["The gap with spin–orbit coupling is HSE06's, less the 0.01 eV that the coupling takes from the gap in r²SCAN on this structure."]}, "run_times": {"this_property": ["HSE06 single point with band energies (40 atoms, 9 k-points, bands at 5 k-points): 74 s on 32 vCPUs (Intel Xeon).", "r²SCAN+SOC single point with band energies (40 atoms, 16 k-points, with a search for the band edges over many further k-points): 10 min on 16 vCPUs (Intel Xeon).", "Together these used 3.5 vCPU-hours.", "Of these, the runs added for a study of the band edges with spin–orbit coupling (methods run: r²SCAN+SOC) used 2.8 vCPU-hours.", "A calculation may also rest on runs that weren't added for it."]}}